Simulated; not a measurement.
{"formula": "CdGaPS", "space_group": "R3m", "property": "second-order optical susceptibility", "method": {"name": "r²SCAN perturbation theory to third order, for the electrons at low frequency with the ions held", "program": "The DFT code, with our own scripts for the figures over directions", "known_error": "In our tests on 17 crystals with gaps over 1.5 eV in r²SCAN, a main entry was typically 15% from the one measured with infrared light and at worst 3 times it, in NaNO₂, and small entries were far rougher."}, "notes": ["The response has local fields but no excitons, and keeps r²SCAN's own gap, which is about 1.7 eV on its k-mesh, though a mesh can miss the band edges.", "d is half of χ⁽²⁾, in Voigt's notation with x along a and z along c. Symmetry, and Kleinman's at low frequency, gives the entries that aren't listed, and all change sign in the inverted crystal.", "A powder's d is Kurtz and Perry's root mean square over orientations, which ignores phase matching. The largest d is a size, without its sign.", "The remaining notes are on the crystal's structure and ground state.", "The gap in r²SCAN is typically 20 to 30% too narrow, by our tests."], "values": {"powder_d_pm_per_V": 27.0, "largest_d_with_pump_and_harmonic_polarised_alike_pm_per_V": 41.8, "light_polarised_for_that_d": "along c", "d_pm_per_V": {"d33": 41.8, "d22": -26.3, "d31": -16.1}, "refractive_indices_for_light_polarised": {"across c": 2.743, "along c": 2.719}, "miller_ratio_pm_per_V": 0.099}, "structure": {"cell": {"a": 3.949, "c": 19.997}, "sites": [["Cd", "3a", 0, 0, 0], ["Ga", "3a", 0, 0, 0.4949], ["P", "3a", 0, 0, 0.1261], ["S", "3a", 0, 0, 0.6112]], "relaxed_in": "r²SCAN", "starting_structure": "a calculated one, made by putting other elements into a structure from the Materials Project or the Crystallography Open Database and relaxing it with the learned potential PET-OMat"}, "ground_state": {"method": "r²SCAN", "program": "dft", "energy_above_hull_meV_per_atom": 39, "magnetic_order": "none"}, "notes_on_the_results": {"notes": ["Miller's ratio is the powder's d over the cube of the mean linear susceptibility. The run bounds its own numerical error at 0.01 pm/V in an entry of d."]}, "run_times": {"this_property": ["r²SCAN DFPT Raman tensors and χ⁽²⁾ with their ground state (4 atoms, 6×6×6 k-mesh, 15×15×15 k-mesh for the density and further k-points of its own for the field's response): 4.9 min on 16 vCPUs (AMD EPYC)."]}}